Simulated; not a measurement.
{"formula": "Sr3Ge4Si2", "space_group": "C2/m", "property": "electric field gradients and quadrupole couplings", "method": {"name": "r²SCAN", "program": "dft", "known_error": "In our tests on 74 crystals, 83 quadrupole couplings of various elements lay typically 10% from the measured ones, and within 25% four times in five, though small ones can be far off."}, "notes": ["The gradients are for atoms at rest. Vzz is the tensor's principal value of largest size. A coupling is the size of eQVzz/h, for the isotope's tabulated quadrupole moment Q (Stone, IAEA, INDC(NDS)-0833, 2021). A site's number counts its element's sites in the structure's order."], "caution": "Some of these results are doubtful; see the notes after them.", "structure": {"cell": {"a": 12.266, "b": 4.012, "c": 9.403, "beta": 102.5}, "sites": [["Sr", "2a", 0, 0, 0], ["Sr", "4i", 0.3438, 0, 0.3392], ["Ge", "4i", 0.0648, 0, 0.3743], ["Ge", "4i", 0.2754, 0, 0.9355], ["Si", "4i", 0.3753, 0, 0.7327]], "relaxed_in": "r²SCAN", "starting_structure": "a calculated one from the Alexandria database"}, "values": {"sites": {"Sr1": {"Vzz_1e21_V_per_m2": 2.15, "asymmetry": 0.23, "isotope": "87Sr", "quadrupole_coupling_size_MHz": 15.9, "highest_NQR_line_MHz": 2.63}, "Sr2": {"Vzz_1e21_V_per_m2": 2.22, "asymmetry": 0.82, "isotope": "87Sr", "quadrupole_coupling_size_MHz": 16.4, "highest_NQR_line_MHz": 2.57}, "Ge1": {"Vzz_1e21_V_per_m2": -6.77, "asymmetry": 0.83, "Vzz_axis": "at 90° to its shortest bond (to Si)", "isotope": "73Ge", "quadrupole_coupling_size_MHz": 32.1, "highest_NQR_line_MHz": 5.03}, "Ge2": {"Vzz_1e21_V_per_m2": -6.67, "asymmetry": 0.54, "Vzz_axis": "at 86° to its shortest bond (to Si)", "isotope": "73Ge", "quadrupole_coupling_size_MHz": 31.6, "highest_NQR_line_MHz": 5.15}, "Si": {"Vzz_1e21_V_per_m2": 3.01, "asymmetry": 0.19}}}, "ground_state": {"method": "r²SCAN", "program": "dft", "energy_above_hull_meV_per_atom": 80, "magnetic_order": "none"}, "notes_on_the_results": {"notes": ["By Löwdin's projections, Ge1's p orbital along the axis of Vzz holds 1.11 electrons, and the two across it 0.88 each on average; Ge2's p orbital along the axis of Vzz holds 1.11 electrons, and the two across it 0.87 each on average. These counts move charge from anions to cations, so they compare only between sites with like neighbours, and to about 0.03 electron. In our tests such counts followed large changes of a gradient, but not always those of about 10%.", "At Sr1, Sr2 and Si, a coarser mesh of k-points may change the gradient by up to a quarter, or by 0.04 × 10²¹ V/m² where it is small.", "Where the asymmetry is near 1, Vzz's sign and axis say little.", "The remaining notes are on the crystal's structure and ground state.", "Started from a learned potential's guess instead, DFT relaxes the crystal into another form, with space group C2/m and 25.49 Å³ per atom, which is 22 meV per atom lower, and which the energy above the hull doesn't count."]}, "run_times": {"this_property": ["r²SCAN single point with electric field gradients, 2 runs (9 atoms): 17 s (972 k-points) and 29 s (1,800 k-points) on 16 vCPUs (AMD EPYC).", "r²SCAN single point (9 atoms, 480 k-points): 15 s on 16 vCPUs (AMD EPYC).", "Together these used 16 vCPU-minutes."]}}